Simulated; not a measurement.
{"formula": "Ca2NiGa3", "space_group": "P6_3/mmc", "property": "optical response and colour of a metal", "method": {"name": "r²SCAN", "program": "dft", "known_error": "In our tests on 21 metals, its reflectance near 633 nm missed the measured one by 4 percentage points in the median, but by 19 to 28 in copper, TiN and AuAl₂, and in an earlier test by 38 in VN."}, "notes": ["The spectrum is that of independent particles, without local fields or spin–orbit coupling. The free electrons' damping isn't calculated, but taken as 0.1 eV. The transitions between bands are smeared by 0.1 eV, and their lifetimes, which would smooth peaks and dips, are left out.", "A reflectance is a flat surface's at normal incidence, and the colour is that of its mirror reflection in daylight. They and ε are means over polarisations. The film is free-standing and has that mean ε, and the sunlight is AM1.5G. The sphere is far smaller than the wavelength, and a value for a range is a mean over photon energy. The dip is the lowest clear local minimum from 390 to 750 nm, and its place is only rough.", "The lowest plasmon is taken as the first energy at which ε₁ rises through zero with an ε₂ under 2, or under 5 if that zero is sharp. The strongest peak of energy loss can lie far higher. Over 8 eV ε₁ often grazes zero, so the plasmon can be many eV wide, and another zero could have counted. Its energy hasn't been tested against measurement."], "caution": "The crystal's structure or ground state is in some doubt; see the notes after the results.", "values": {"unscreened_plasma_energy_of_free_electrons_eV": 3.85, "least_unscreened_plasma_energy_over_polarisations_eV": 3.17, "polarisation_of_plasmon_and_onset": "across c", "lowest_plasmon_eV": 13.48, "interband_onset_eV": null, "reflectance_percent": {"450 nm": 55, "550 nm": 53, "633 nm": 57, "650 nm": 57}, "permittivity_at_633_nm": {"ε1": -5.7, "ε2": 21}, "dip_in_reflectance": {"wavelength_nm": 500, "reflectance_percent": 51}, "interband_ε2": {"0.5 eV": 64, "0.75 eV": 30, "1 eV": 31, "1.25 eV": 33, "1.5 eV": 30, "2 eV": 20, "3 eV": 16, "5 eV": 7.0}, "plasmonic_quality_−ε1/ε2_at_633_nm": 0.27, "colour_CIELAB": {"L*": 78, "a*": 4, "b*": 0, "C*": 4}, "sunlight_absorbed_by_an_opaque_piece_percent": 40, "daylight_through_a_10_nm_film_percent": 27, "width_of_hyperbolic_range_eV": 0.0, "absorption_of_a_small_sphere_in_water_um2_per_um3": {"400 to 700 nm": 15, "700 to 1350 nm": 5.2}, "mean_interband_ε2_from_800_to_2500_nm": 34}, "structure": {"cell": {"a": 5.541, "c": 8.399}, "sites": [["Ca", "4f", "1/3", "2/3", 0.0548], ["Ni", "2a", 0, 0, 0], ["Ga", "6h", 0.8408, 0.6816, 0.25]], "relaxed_in": "r²SCAN", "starting_structure": "a calculated one from the Alexandria database"}, "ground_state": {"method": "r²SCAN", "program": "dft", "energy_above_hull_meV_per_atom": 50, "magnetic_order": "none"}, "notes_on_the_results": {"notes": ["The free electrons' plasma energy is 3.85 eV (4.2 across c and 3.2 along c). The plasmon is given for light polarised across c, where the crystal conducts best. That polarisation's ε₁ first rises through zero at 0.87 eV, but with an ε₂ of 30 that is too damped to count as a plasmon. The lowest zero that is sharp, or has little loss, is the plasmon at 13.48 eV.", "Up to 8 eV, the mean ε₂ of the transitions between bands has a local peak of 17 at 2.9 eV. For light polarised across c, the ε₂ of the transitions between bands is already over 1 at 0.3 eV, the lowest energy that is looked at, so no onset is given. A clear window, in which it stays under 1 just above the plasmon, is looked for only where the plasmon lies under 5 eV.", "At 633 nm, by axis, ε is −8.4 + 27i across c and −0.31 + 8.8i along c. Depending on the polarisation, it reflects 65% across c and 41% along c, a contrast of 24 points.", "The absorption of a small sphere of it in water has no strong, clear peak between 0.5 and 5 eV, but rises to 74 μm² per μm³ by 5 eV. The sphere's plasmon needs ε₁ near −3.5 and a small ε₂.", "From 1.98 eV to 2.95 eV, ε₁ is negative for one polarisation and positive for another, and that is the widest of several such stretches. But to count as hyperbolic it has to be larger in size than ε₂ in both, and no such range is 0.05 eV wide. Within that stretch it comes nearest at 2.80 eV, where ε is −6.6 + 13i across c and 15 + 20i along c.", "The remaining notes are on the crystal's structure and ground state.", "Another structure of this formula, one from Alexandria in space group Cm, lies 9 meV per atom below the crystal."]}, "run_times": {"this_property": ["r²SCAN single point with independent-particle optics (12 atoms, 384 k-points, 176 bands, k·p interpolation between the k-points): 3.5 min on 4 vCPUs (Intel Xeon)."]}}